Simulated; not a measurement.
{"material": "amorphous As₄₅In₁₅Se₄₀", "family": "infrared chalcogenide glasses", "design": {"base": "As", "second": "Se", "second_percent": 40, "third": "In", "third_percent": 15, "fourth": null, "fourth_percent": 0}, "nominal_atomic_percent": {"As": 45.0, "In": 15.0, "Se": 40.0}, "method": "One cell of this glass, which learned potentials quenched from the melt and DFT then relaxed. One cell's values scatter about the glass's. The melts were cooled under a load, which was chosen to bring six trial glasses near their measured densities. So fast a quench leaves more disorder than a real glass has, and the composition may really crystallise or unmix. VASP then calculated the cells in r²SCAN+rVV10 at one k-point, without spin. A cell counts as relaxed if no force is over 0.15 eV/Å. A learned potential proposes how the ions follow a strain or a field, and directions in which it slides are pinned. That can leave one cell's modulus a fifth too high. The moduli are Voigt's averages, an upper bound. Neighbours are counted within 0.4 Å of the sum of their covalent radii but not across four-membered rings, and their means are over the atoms. The mean bond length averages each kind of bond's median. The formation energy is from the elements' crystals and molecules, whose runs had their own cutoff and k-meshes, with no correction. The electrons' responses are plain r²SCAN's. The spectrum is of independent electrons on a finer mesh, with the empty bands raised by HSE06's shift. Tauc's line is fitted where α is 100,000 to 400,000 per cm. The index is at 1550 nm, from that spectrum alone. The index leaves out the defects' absorption, below the Tauc gap or under 0.25 eV in r²SCAN. A nearly gapless cell's index can be a fifth from the others'.", "check_against_measurements": {"summary": "Against measurements on chalcogenide films and glasses, this method's mean error, and its root-mean-square error in a change, were: density 3% low and 4% (32 cases, and 1 with no value); Young's modulus 14% low and 20% (32 cases); index 7% high and 11% (18 cases); dielectric constant κ 4% high and 24% (8 cases, and 2 with no value); Tauc gap 22% low and 29% (27 cases). Over amorphous materials of all sorts, they were 1% high and 2% for 50 bond lengths, and 1% high and 13% for 53 coordination numbers. Between like materials the Tauc gap did no better than predicting no change. There were too few cases to judge dielectric constant κ. No formation energy or thermal conductivity was compared.", "properties": {"density": {"bar": "met", "least_change_taken_as_resolved": "10%"}, "Young's modulus": {"bar": "missed, with an error in a change of 20%, against a bar of 13% and 44% for predicting no change", "least_change_taken_as_resolved": "22%"}, "refractive index": {"bar": "missed, with an error in a change of 11%, against a bar of 3.5% and 22% for predicting no change", "least_change_taken_as_resolved": "13%"}, "mean bond length": {"bar": "missed, with an error in a change of 2.7% among films, against a bar of 2% and 22% for predicting no change", "least_change_taken_as_resolved": "4%"}, "mean coordination number": {"bar": "missed, with an error in a change of 13% (15% among films), against a bar of 10% and 69% for predicting no change", "least_change_taken_as_resolved": "17%"}}, "failed": {"Tauc gap, between like materials": "an error in a change of 29%, against a bar of 9% and 24% for predicting no change"}}, "atoms_in_the_cell": {"As": 45, "In": 15, "Se": 40}, "density_g_per_cm3": 4.988, "youngs_modulus_gpa": 26.207, "mean_coordination": 3.12, "mean_bond_length_angstrom": 2.595, "formation_energy_ev_per_atom": -0.157, "static_dielectric_constant": 17.592, "refractive_index": 3.373, "tauc_gap_ev": 1.012, "bulk_modulus_gpa": 20.142, "shear_modulus_gpa": 10.212, "electronic_dielectric_constant": 10.874, "hse06_gap_between_levels_at_gamma_ev": 0.686, "failures": [], "structure_from_the_learned_potential": {"cubic_cell_side_angstrom": 14.06, "positions_angstrom": {"As": [[3.561, 4.233, 12.297], [9.781, 13.058, 0.438], [8.698, 0.546, 7.888], [6.358, 12.149, 9.935], [6.751, 8.19, 2.001], [13.232, 0.277, 6.062], [8.539, 3.721, 10.578], [1.507, 9.543, 13.612], [10.839, 7.74, 9.027], [8.418, 11.669, 13.008], [3.788, 7.039, 13.593], [0.535, 3.28, 10.557], [6.738, 8.014, 4.445], [2.507, 13.623, 7.549], [13.726, 1.198, 9.473], [10.263, 5.337, 8.405], [9.111, 0.837, 3.938], [8.399, 2.155, 5.978], [7.988, 13.469, 11.317], [5.149, 10.472, 12.793], [3.388, 12.197, 12.45], [12.139, 7.911, 6.907], [1.33, 7.061, 13.229], [3.797, 9.351, 0.495], [6.858, 6.194, 12.683], [1.889, 10.516, 11.407], [0.18, 6.858, 7.674], [6.392, 0.236, 13.035], [9.369, 11.226, 8.481], [4.644, 9.262, 4.757], [8.277, 1.027, 0.445], [10.411, 2.076, 10.976], [11.696, 3.983, 11.734], [2.869, 2.452, 10.621], [0.815, 1.59, 7.284], [4.012, 7.541, 11.17], [5.292, 5.417, 10.905], [6.359, 12.077, 0.212], [13.509, 2.41, 12.605], [10.288, 12.993, 6.927], [1.813, 6.466, 10.878], [0.442, 8.17, 9.721], [12.502, 7.259, 10.804], [8.538, 7.14, 11.039], [5.982, 5.684, 4.599]], "In": [[13.365, 9.881, 2.649], [5.721, 3.772, 7.965], [10.641, 4.538, 14.039], [2.135, 6.871, 4.234], [0.385, 13.418, 3.77], [12.668, 6.218, 2.672], [6.856, 7.967, 7.683], [10.118, 8.251, 1.312], [13.378, 4.024, 6.639], [13.513, 12.873, 0.104], [11.913, 9.661, 11.872], [2.293, 2.019, 0.802], [13.217, 2.483, 2.57], [1.079, 10.761, 6.205], [6.944, 11.446, 5.924]], "Se": [[4.889, 6.113, 6.739], [11.163, 5.794, 6.197], [3.136, 3.72, 8.617], [11.867, 10.423, 0.511], [12.969, 11.114, 4.928], [6.666, 2.376, 10.044], [11.36, 8.187, 3.682], [8.02, 5.561, 7.588], [9.385, 8.751, 12.567], [7.14, 0.637, 2.567], [1.895, 8.206, 6.536], [11.541, 2.104, 8.779], [0.304, 4.953, 4.243], [8.834, 9.637, 6.646], [6.519, 13.438, 7.753], [12.022, 6.773, 0.158], [13.821, 11.635, 11.601], [12.34, 0.06, 2.205], [0.315, 3.815, 0.332], [1.195, 11.747, 1.877], [0.95, 7.895, 2.197], [12.027, 2.106, 5.148], [2.714, 12.691, 5.323], [11.528, 10.819, 9.287], [6.038, 2.236, 5.837], [10.969, 3.969, 2.488], [8.254, 6.327, 1.784], [1.406, 0.371, 13.089], [4.56, 3.009, 0.021], [1.002, 12.023, 8.461], [8.302, 10.024, 1.908], [4.294, 13.294, 10.486], [4.978, 9.885, 7.088], [9.226, 12.581, 4.777], [5.514, 11.245, 3.755], [4.102, 5.635, 3.123], [1.674, 1.745, 3.296], [8.025, 4.087, 13.0], [7.013, 8.733, 10.151], [11.302, 13.629, 12.758]]}}, "structure_relaxed_by_dft": {"cubic_cell_side_angstrom": 14.006, "positions_angstrom": {"As": [[3.576, 4.165, 12.213], [9.944, 13.065, 0.399], [8.661, 0.578, 7.784], [6.286, 12.206, 9.86], [6.591, 8.025, 1.878], [13.211, 0.098, 6.011], [8.458, 3.705, 10.583], [1.455, 9.406, 13.64], [10.754, 7.745, 8.969], [8.274, 11.912, 12.914], [3.617, 6.776, 13.714], [0.504, 3.238, 10.475], [6.6, 8.046, 4.329], [2.613, 13.666, 7.643], [13.606, 1.096, 9.515], [10.156, 5.293, 8.539], [9.194, 0.905, 3.816], [8.422, 2.205, 5.876], [8.091, 13.529, 11.01], [5.289, 9.949, 13.044], [3.672, 11.874, 12.696], [12.021, 7.835, 6.816], [1.158, 6.949, 13.187], [3.682, 9.074, 0.735], [6.721, 6.272, 12.651], [2.107, 10.343, 11.478], [0.12, 6.862, 7.661], [6.84, 0.22, 12.974], [9.315, 11.171, 8.379], [4.483, 9.296, 4.622], [8.714, 1.249, 0.3], [10.331, 2.012, 10.934], [11.604, 3.884, 11.81], [2.859, 2.416, 10.481], [0.735, 1.479, 7.347], [3.889, 7.495, 11.32], [5.234, 5.458, 10.821], [6.452, 11.497, 0.596], [13.471, 2.424, 12.593], [10.192, 12.93, 6.771], [1.713, 6.427, 10.822], [0.408, 8.22, 9.679], [12.408, 7.297, 10.775], [8.354, 7.279, 11.026], [5.924, 5.678, 4.533]], "In": [[13.215, 9.899, 2.721], [5.715, 3.738, 7.906], [10.455, 4.409, 0.082], [2.053, 6.794, 4.252], [0.522, 13.481, 3.731], [12.409, 6.278, 2.705], [6.76, 7.962, 7.564], [10.079, 8.291, 0.993], [13.27, 3.814, 6.67], [13.731, 12.896, 0.054], [11.899, 9.768, 11.774], [2.417, 2.028, 0.758], [13.292, 2.596, 2.601], [1.227, 10.773, 6.224], [6.773, 11.521, 5.844]], "Se": [[4.85, 6.104, 6.66], [11.155, 5.559, 6.334], [3.117, 3.667, 8.444], [11.765, 10.413, 0.475], [12.935, 10.885, 5.125], [6.621, 2.329, 10.012], [10.996, 8.315, 3.529], [7.958, 5.541, 7.613], [9.204, 9.031, 12.468], [7.326, 1.019, 2.301], [1.922, 8.104, 6.566], [11.511, 2.122, 8.719], [0.141, 4.954, 4.375], [8.696, 9.663, 6.527], [6.407, 13.516, 7.702], [11.914, 6.612, 0.07], [13.999, 11.597, 11.619], [12.412, 0.161, 2.032], [0.404, 3.844, 0.354], [1.214, 11.629, 1.969], [0.729, 7.774, 2.249], [12.021, 1.966, 5.096], [2.852, 12.79, 5.43], [11.524, 10.694, 9.077], [6.063, 2.281, 5.698], [10.89, 3.966, 2.619], [8.261, 6.347, 1.799], [1.677, 0.333, 12.983], [4.731, 2.861, 13.862], [1.218, 11.966, 8.536], [8.0, 10.027, 1.852], [4.366, 13.313, 10.819], [4.856, 9.911, 6.967], [9.079, 12.563, 4.624], [5.266, 11.349, 3.683], [4.008, 5.547, 3.104], [1.84, 1.801, 3.284], [7.917, 4.159, 12.991], [6.784, 8.753, 10.026], [11.373, 13.474, 12.564]]}}, "run_times": ["melt and quench on a learned NEP in LAMMPS, and an anneal on PET-MAD-S 1.6, 6 runs (100 atoms): 1,106 to 1,192 s each on 4 vCPUs (AMD EPYC).", "r²SCAN+rVV10 relaxation in VASP, 6 runs (100 atoms): 365 to 1,096 s each on 16 vCPUs (AMD EPYC).", "r²SCAN response to a field in VASP, 4 runs (100 atoms): 1,203 to 2,266 s each on 16 vCPUs (AMD EPYC, Intel Xeon).", "r²SCAN+rVV10 force constants in VASP, 4 runs (100 atoms): 610 to 704 s each on 16 vCPUs (AMD EPYC).", "r²SCAN+rVV10 elastic constants in VASP, 6 runs (100 atoms): 802 to 1,045 s each on 16 vCPUs (AMD EPYC, Intel Xeon).", "HSE06 levels in VASP, 4 runs (100 atoms): 132 to 209 s each on 16 vCPUs (AMD EPYC, Intel Xeon).", "r²SCAN optical spectrum in VASP, 4 runs (100 atoms): 461 to 568 s each on 16 vCPUs (AMD EPYC, Intel Xeon)."]}